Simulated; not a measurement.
{"formula": "Rh2VSn", "space_group": "I4/mmm", "property": "relaxed structure and ground state", "method": {"name": "r²SCAN0", "program": "dft", "in_general": "The crystal is relaxed with density functional theory in a plane-wave PAW code, using r²SCAN0, a hybrid of r²SCAN with a quarter of exact exchange, with spin. DFT starts from a learned potential's guess (PET-MAD or PET-OMat) where that lies near the starting structure, and from the starting structure too where the guess goes far. A few collinear magnetic orders are tried wherever a moment survives, and the relaxation keeps the starting symmetry unless such an order lowers it. All this is at 0 K, for perfectly ordered crystals, without zero-point energy, spin–orbit coupling, a Hubbard U or long-range dispersion forces. Here r²SCAN relaxes each crystal first and searches its magnetic orders. r²SCAN0 then relaxes it again on a coarser k-mesh, and its energy is corrected to the usual mesh by the change that r²SCAN shows between the two. In HSE06, where we tested it, that leaves an error of about 2 meV per atom in an insulator, and up to 20 in a metal. Where both functionals give a crystal no moments and a gap of over 0.15 eV, and r²SCAN shows that the coarser mesh displaces its structure, that is corrected in the same way.", "caveats": ["In a magnetic alloy or element, r²SCAN0 has several states of the d orbitals, and one of lower symmetry may lie below this one. In our tests in HSE06 one did in four of eight such metals, by 0.04 to 0.21 eV per atom. Opposed spins can themselves lower the symmetry and reach such a state, so the difference between the two orders may be off by as much."]}, "notes": ["In a magnetic alloy or element, r²SCAN0 has several states of the d orbitals, and one of lower symmetry may lie below this one. In our tests in HSE06 one did in four of eight such metals, by 0.04 to 0.21 eV per atom. Opposed spins can themselves lower the symmetry and reach such a state, so the difference between the two orders may be off by as much.", "r²SCAN0 began from r²SCAN's result, and ran on a coarser k-mesh. Its energy is corrected to the usual mesh by the change that r²SCAN shows between the two, which in a metal leaves it uncertain by 5 to 20 meV per atom."], "values": {"volume_Å3_per_atom": 15.07, "density_g_per_cm3": 10.34, "formation_energy_eV_per_atom": -0.93, "band_gap_eV": 0.0, "magnetic_order": "antiferromagnetic", "net_spin_moment_μB_per_formula_unit": 0.0, "largest_atomic_spin_moment_μB": 2.04}, "structure": {"cell": {"a": 4.185, "c": 6.885}, "sites": [["Rh", "4d", 0, 0.5, 0.25], ["V", "2a", 0, 0, 0], ["Sn", "2b", 0, 0, 0.5]], "relaxed_in": "r²SCAN0", "starting_structure": "a measured one from the Crystallography Open Database", "before_relaxation": {"space_group": "I4/mmm", "cell": {"a": 4.062, "c": 7.291}, "sites": [["Rh", "4d", 0, 0.5, 0.25], ["V", "2a", 0, 0, 0], ["Sn", "2b", 0, 0, 0.5]]}}, "measured": ["Measured at an unlisted temperature: a = 4.062 Å and c = 7.291 Å (Suits, Solid State Communications 18, 423, 1976; COD 1522974). The relaxed volume is 0.2% larger."], "notes_on_the_results": {"notes": ["Relaxed Rh₂VSn: space group I4/mmm, 4 atoms in the primitive cell, 15.07 Å³ per atom, 10.34 g/cm³", "Neighbours: Rh has 4 V at 2.71 Å, 4 Sn at 2.71 Å and 4 Rh at 2.96 Å [cuboctahedron]. V has 8 Rh at 2.71 Å and 4 Sn at 2.96 Å [cuboctahedron]. Sn has 8 Rh at 2.71 Å and 4 V at 2.96 Å [cuboctahedron].", "Formation energy: −0.930 eV per atom, from fcc Rh (space group Fm-3m), bcc V (space group Im-3m, ferromagnetic in the lowest state that our search found in r²SCAN0, unlike the real metal) and grey Sn (space group Fd-3m).", "Magnetism: undecided, since r²SCAN0 can't rank its best parallel and opposed orders. The results here are for the one that is antiferromagnetic, with no net moment. Spins are opposed in all of the V–V pairs at 4.18 Å and in half at 4.54 Å. The spins form (111) layers 1.4 Å apart, two up and two down. The moments within atomic spheres, whose radii are about 0.4 of each atom's shortest bond and so grow with it, are V ±2.04 μB. r²SCAN searched the magnetic orders from nine collinear starts, and its best with opposed spins was then relaxed in r²SCAN0, as were parallel spins. In r²SCAN0 it lies 32 meV per V below them, give or take 80 on these k-meshes, which is too little to rank them. The order that can't be ranked against this one has a net moment. In r²SCAN itself, the best order with opposed spins lies 7.0 meV per V below parallel spins.", "r²SCAN had relaxed the crystal to 15.23 Å³ per atom.", "Band gap (r²SCAN0): none, so it is a metal."]}, "run_times": {"this_calculation": ["r²SCAN single point, 13 runs: from 5 s (4 atoms, 8×8×8 k-mesh, spin-polarised) to 21 s (16 atoms, 144 k-points, spin-polarised, light settings) on 4 vCPUs, summing to 2.6 min.", "r²SCAN single point, 6 runs (spin-polarised): from 7 s (16 atoms, 144 k-points, light settings) to 50 s (8 atoms, 1,728 k-points) on 16 vCPUs, summing to 2.4 min.", "r²SCAN relaxation (4 atoms, 600 k-points, spin-polarised, 5 steps): 12 s on 4 vCPUs (AMD EPYC).", "r²SCAN relaxation, 4 runs (spin-polarised): from 16 s (4 atoms, 3,456 k-points, 5 steps) to 57 s (8 atoms, 1,728 k-points, 4 steps) on 16 vCPUs, summing to 2.4 min.", "r²SCAN0 single point, 2 runs (16 atoms, 128 k-points, spin-polarised): 9.1 to 11 min each on 32 vCPUs.", "r²SCAN0 single point, 2 runs (4 atoms, 8×8×8 k-mesh, spin-polarised): 2.5 to 3.9 min each on 16 vCPUs (AMD EPYC).", "r²SCAN0 relaxation (16 atoms, 128 k-points, spin-polarised, 5 steps): 23 min on 32 vCPUs (AMD EPYC).", "r²SCAN0 relaxation (4 atoms, 8×8×8 k-mesh, spin-polarised, 5 steps): 8.3 min on 16 vCPUs (AMD EPYC).", "Together these used 29 vCPU-hours."]}}